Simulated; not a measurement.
{"formula": "NiPt3Sn", "space_group": "Pnma", "property": "electric field gradients and quadrupole couplings", "method": {"name": "r²SCAN", "program": "our DFT code", "known_error": "These runs use our DFT code's usual PAW data, as the ground state did."}, "notes": ["The gradients are for atoms at rest. Vzz is the tensor's principal value of largest size. A coupling is the size of eQVzz/h, for the isotope's tabulated quadrupole moment Q (Stone, IAEA, INDC(NDS)-0833, 2021). A site's number counts its element's sites in the structure's order.", "Spin–orbit coupling is left out, which can move the gradients at and beside Pt and Sn. In our tests it moved some heavy elements' by next to nothing, and Bi's in Bi₂Se₃ by over half.", "The gradients are those of the magnetic state, whose order, uneven filling of the orbitals or slight distortion can give a site a gradient or an asymmetry that the structure's symmetry forbids. Where it makes a site's atoms differ, the largest is given. An NQR line leaves out the hyperfine field of that order, which would split it.", "The remaining notes are on the crystal's structure and ground state.", "r²SCAN can give a metal moments that are too large, or that the real one lacks, and can choose the wrong order."], "caution": "Some of these results are doubtful; see the notes after them.", "structure": {"cell": {"a": 5.59, "b": 3.972, "c": 13.859}, "sites": [["Ni", "4c", 0.1227, 0.25, 0.0482], ["Pt", "4c", 0.093, 0.25, 0.8608], ["Pt", "4c", 0.1527, 0.25, 0.4575], ["Pt", "4c", 0.168, 0.25, 0.2411], ["Sn", "4c", 0.0868, 0.25, 0.6483]], "relaxed_in": "r²SCAN", "starting_structure": "a calculated one from the Alexandria database"}, "values": {"sites": {"Ni": {"Vzz_1e21_V_per_m2": 5.71, "asymmetry": 0.24, "isotope": "61Ni", "quadrupole_coupling_size_MHz": 22.4, "highest_NQR_line_MHz": 11.3}, "Pt1": {"Vzz_1e21_V_per_m2": -12.6, "asymmetry": 0.74, "Vzz_axis": "along b"}, "Pt2": {"Vzz_1e21_V_per_m2": 12.6, "asymmetry": 0.14, "Vzz_axis": "at 58° to its shortest bond (to Ni)"}, "Pt3": {"Vzz_1e21_V_per_m2": -15.6, "asymmetry": 0.2, "Vzz_axis": "at 49° to its shortest bond (to Ni)"}, "Sn": {"Vzz_1e21_V_per_m2": -4.97, "asymmetry": 0.22}}}, "ground_state": {"method": "r²SCAN", "program": "our DFT code", "energy_above_hull_meV_per_atom": 41, "magnetic_order": "ferromagnetic", "kind_of_order_is_decided_in_this_method": false}, "notes_on_the_results": {"notes": ["By Löwdin's projections in our DFT code, Pt1's d orbitals hold 9.07 electrons, and dxy + dx²−y² − (dxz + dyz)/2 − dz² is +0.01, with z along the axis of Vzz; Pt2's d orbitals hold 9.10 electrons, and dxy + dx²−y² − (dxz + dyz)/2 − dz² is −0.04, with z along the axis of Vzz; Pt3's d orbitals hold 9.08 electrons, and dxy + dx²−y² − (dxz + dyz)/2 − dz² is −0.01, with z along the axis of Vzz. These counts move charge from anions to cations, so they compare only between sites with like neighbours, and to about 0.03 electron. A positive imbalance makes Vzz more positive, but uneven p orbitals, which aren't counted, often outweigh it.", "The gradient at Pt1, Pt2 and Pt3 is what is left of large parts that cancel.", "The gradient at Ni is less sure than the known error says. In our repeats of gradients over 0.3 × 10²¹ V/m² that passed our other checks, our DFT code's and VASP's sizes differed by over a quarter at 17 of 48 sites of Ni, against 4% of the sites of most other elements.", "At Ni and Sn, a coarser mesh of k-points may change the gradient by up to a quarter, or by 0.04 × 10²¹ V/m² where it is small.", "We haven't compared a gradient at Pt1, Pt2 and Pt3 with measurement, so the known error doesn't cover it.", "The remaining notes are on the crystal's structure and ground state.", "The magnetic order is undecided, since the lowest states are too close to rank with confidence.", "A non-collinear magnetic order, of which none was calculated, is likely to be lower."]}, "run_times": {"this_property": ["Our DFT code, r²SCAN single point with electric field gradients (20 atoms, 576 k-points, spin-polarised): 7.0 min on 16 vCPUs (Intel Xeon).", "Our DFT code, r²SCAN single point with electric field gradients on a coarser k-mesh as a check (20 atoms, 294 k-points, spin-polarised): 1.8 min on 16 vCPUs (Intel Xeon).", "Our DFT code, r²SCAN single point (20 atoms, 320 k-points, spin-polarised): 6.8 min on 16 vCPUs (Intel Xeon).", "Together these used 4.1 vCPU-hours."]}}